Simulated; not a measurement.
{"formula": "Ba2Al3", "space_group": "Immm", "property": "orbital make-up of the electronic states", "method": {"name": "r²SCAN, with Löwdin's projections of the states", "program": "our DFT code", "known_error": "In our tests on 61 crystals, our DFT code and VASP agreed within 0.05 eV on a centre and 1 point on a share nine times in ten, but another choice of orbitals often changes a share by 10 to 60% of itself, and typically moves a centre by 0.1 eV, or by 0.3 for an early metal's d and 0.7 for a metal's p."}, "notes": ["Our DFT code projects the states on free atoms' orbitals, made orthogonal by Löwdin's method, and our own script averages over energy, so counts and shares are approximate.", "A shell's centre is the mean energy of the middle 80% of its filled states, over all its element's atoms, and its marks are the means around their 10% and 90% points. Its count includes its share of the bonds, so a formally empty shell has one too.", "Energies are from the Fermi level, and states are counted down to −17 eV. A shell may have gaps between its marks, so its centre is a mean and needn't be a level. Weight in a distant band can pull a mark far out, and the centre too.", "Densities of states are of both spins, and are converged to about 5%, except beside narrow peaks and in dips. Those at the Fermi level are averaged over about 0.1 eV, so beside a steep edge they take in its tail.", "The rest of the states lies in shells that aren't named, such as most elements' outer s, or in no orbital, as between the atoms. Most metals' empty p shells aren't projected on, so their neighbours' counts and shares take in part of that weight.", "The empty d shell of Ba is projected on for the shares, and not for the counts.", "The d shell of Ba is wide enough to take in part of the neighbours' states, so its weight at the Fermi level can be too high.", "These states are calculated without spin–orbit coupling, which would split Ba 5p."], "caution": "The crystal's structure or ground state is in some doubt; see the notes after the results.", "structure": {"cell": {"a": 4.592, "b": 5.829, "c": 11.22}, "sites": [["Ba", "4i", 0, 0, 0.296], ["Al", "2b", 0, 0.5, 0.5], ["Al", "4g", 0, 0.257, 0]], "relaxed_in": "r²SCAN", "starting_structure": "a calculated one from the Open Quantum Materials Database"}, "values": {"filled_shells": {"Ba 5p": {"electrons_per_atom": 5.9, "centre_eV": -14.08, "lower_mark_eV": -14.6, "upper_mark_eV": -13.7}, "Al 3p": {"electrons_per_atom": 2.6, "centre_eV": -2.25, "lower_mark_eV": -6.6, "upper_mark_eV": -0.5}}, "states_at_the_fermi_level_per_eV_per_atom": 0.59, "mean_states_per_eV_per_atom_in_ranges_from_the_fermi_level": {"−1.5 to 0 eV": 0.58, "−0.3 to 0 eV": 0.4, "0 to 0.3 eV": 0.88, "0 to 1.5 eV": 0.69}, "shares_at_the_fermi_level_percent": {"Ba 5d": 48, "Al 3p": 41, "the rest": 12}, "states_at_the_fermi_level_per_eV_per_atom_of_its_element": {"Ba 5d": 0.7, "Al 3p": 0.4}}, "ground_state": {"method": "r²SCAN", "program": "our DFT code", "energy_above_hull_meV_per_atom": 97, "magnetic_order": "none"}, "notes_on_the_results": {"notes": ["Within 1.5 eV of the Fermi level the density of states, per eV and atom and averaged over about 0.1 eV, is highest (0.92) at +0.20 eV. It stays above half of that from −0.08 to +1.33 eV. Within 1.5 eV of the Fermi level it is lowest (0.37) at −0.20 eV.", "The remaining notes are on the crystal's structure and ground state.", "Another structure of this formula, one from Alexandria in space group C2/c, lies 34 meV per atom below the crystal."]}, "run_times": {"this_property": ["Our DFT code, r²SCAN single point with density of states, 2 runs (5 atoms, 9×9×9 k-mesh, 16×16×16 k-mesh for the density of states): 20 to 27 s each on 16 vCPUs (Intel Xeon).", "Of these, the runs added for the analysis of the shells (methods run: r²SCAN) used 7.2 vCPU-minutes.", "Of these, the runs added for the analysis of the Fermi level (methods run: r²SCAN) used 5.3 vCPU-minutes.", "A calculation may also rest on runs that weren't added for it."]}}